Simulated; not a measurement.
{"formula": "In3SnBr5", "space_group": "P2_12_12_1", "property": "band gap", "method": {"name": "HSE06, without phonons or spin–orbit coupling, but for the values that name the coupling", "program": "dft", "known_error": "In our tests on 31 oxides and halides of Zn, Cd, Ga, In, Ge, Sn or Sb, HSE06's gap was nearly always narrower than the measured one, by 0.55 eV on average."}, "notes": ["HSE06's band edges were sought on its k-mesh, at points where the ground state's bands lie at or near their edges, and where its own levels pointed to a narrower gap. So a place that symmetry doesn't fix is usually taken from those bands, and is only rough.", "The change that spin–orbit coupling makes to the gap is from HSE06 made self-consistent with it.", "Coordinates of k are in the reciprocal axes of the conventional cell."], "values": {"band_gap_eV": 2.65, "gap_type": "indirect", "valence_top_at": "Γ", "conduction_bottom_at": "near k = (0.35, 0.33, 0)", "least_direct_gap_eV": 2.74, "least_direct_gap_at": "near k = (0.35, 0.33, 0)", "band_gap_with_spin_orbit_eV": 2.58, "least_direct_gap_with_spin_orbit_eV": 2.67}, "structure": {"cell": {"a": 8.304, "b": 8.991, "c": 15.176}, "sites": [["In", "4a", 0.0531, 0.1057, 0.2121], ["In", "4a", 0.0888, 0.1827, 0.5238], ["In", "4a", 0.2145, 0.6994, 0.4456], ["Sn", "4a", 0.0638, 0.5478, 0.7], ["Br", "4a", 0.0825, 0.8346, 0.6299], ["Br", "4a", 0.101, 0.005, 0.9801], ["Br", "4a", 0.1073, 0.4703, 0.1027], ["Br", "4a", 0.2315, 0.1774, 0.7311], ["Br", "4a", 0.2474, 0.3362, 0.3427]], "relaxed_in": "r²SCAN+rVV10", "starting_structure": "a calculated one from the Materials Cloud three-dimensional crystals database, as copied in the data set Massive Atomic Diversity"}, "ground_state": {"method": "r²SCAN+rVV10", "program": "dft", "energy_above_hull_meV_per_atom": 15, "band_gap_eV": 2.29, "band_gap_with_spin_orbit_eV": 2.21, "magnetic_order": "none"}, "run_times": {"this_property": ["HSE06 single point with band energies, 2 runs (36 atoms, 4 k-points): 29 s (bands at 1 k-point) and 55 s (bands at 7 k-points) on 32 vCPUs (AMD EPYC).", "HSE06+SOC single point with band energies (36 atoms, 4 k-points, bands at 1 k-point): 3.0 min on 32 vCPUs (AMD EPYC).", "Together these used 2.4 vCPU-hours."]}}